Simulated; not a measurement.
{"formula": "FeAsO4", "space_group": "P6_422", "property": "relaxed structure and formation energy", "method": {"name": "r²SCAN+U (U = 2.5 eV on Fe)", "program": "dft", "known_error": "On oxides and halides with a U in our tests, it missed measured formation enthalpies by 0.03 eV per atom and volumes by 1% on average. Its competing phases and elements may have used any of our builds. Put on one zero, their energies agreed within 0.13 meV per atom in nine of ten, but about one magnetic run in fifty ended in another state."}, "notes": ["A learned potential took the relaxation's first steps, and DFT finished it. No distortion of lower symmetry was looked for, except any that an order of spins or orbitals brings, so the crystal may be unstable against one.", "The hull is built from a list of measured and predicted phases of these elements, in the same method. Most of those were relaxed by a learned potential and then loosely by DFT, which in a few left the potential's cell as it was.", "The energies of the metals with a U, and of O₂, F₂ and Cl₂, each have a shift that is fitted to measured formation enthalpies.", "The formation energy is relative to Fe's fitted energy, black As (not its usual form) and O₂'s fitted energy.", "A non-collinear magnetic order, of which none was calculated, may be lower.", "Its gap is called direct or indirect in the zone of the magnetic cell, which is twice as large as the crystal's primitive cell and folds its bands.", "In our tests on oxides, the gap in r²SCAN with a U missed measured ones by 0.5 eV on average, and was about as often too wide as too narrow.", "r²SCAN+U can choose the wrong magnetic order, or give one to a crystal that really has none."], "caution": "Some of these results are doubtful; see the notes after them.", "structure": {"cell": {"a": 5.538, "c": 12.13}, "sites": [["Fe", "3c", 0.5, 0, 0], ["As", "3d", 0.5, 0, 0.5], ["O", "12k", 0.1925, 0.4131, 0.7543]], "relaxed_in": "r²SCAN+U (U = 2.5 eV on Fe)", "before_relaxation": {"source": "a calculated one from the Open Quantum Materials Database", "space_group": "P6_422", "cell": {"a": 5.44, "c": 12.257}, "sites": [["Fe", "3c", 0.5, 0, 0], ["As", "3d", 0.5, 0, 0.5], ["O", "12k", 0.1878, 0.3986, 0.7535]]}}, "values": {"formation_energy_eV_per_atom": -1.471, "energy_above_hull_meV_per_atom": 71, "band_gap_eV": 3.31, "gap_is_direct": false, "least_direct_gap_eV": 3.35, "density_g_per_cm3": 3.01, "volume_Å3_per_atom": 17.9, "magnetic_order": "antiferromagnetic", "kind_of_order_is_decided_in_this_method": true, "net_moment_μB_per_formula_unit": 0.0, "dimensions_of_bonding": 3, "is_polar": false, "nearest_neighbours_Å": {"As–O": 1.67, "Fe–O": 1.86}, "neighbours": {"Fe": "4 O at 1.86 Å [FeO₄ tetrahedron]", "As": "4 O at 1.67 Å [AsO₄ tetrahedron, angles 105 to 113°]", "O": "1 As at 1.67 Å and 1 Fe at 1.86 Å (As–O–Fe 153°)"}, "lowest_mixture_of_other_formulas": [{"formula": "Fe4O3(AsO4)2", "space_group": "P-1", "share_of_atoms": 0.708, "formation_energy_eV_per_atom": -1.589, "structure_is_from": "the Materials Project"}, {"formula": "As2O5", "space_group": "P2_12_12_1", "share_of_atoms": 0.292, "formation_energy_eV_per_atom": -1.315, "structure_is_from": "the Materials Project"}], "energy_above_that_mixture_meV_per_atom": 37}, "measured": ["Measured on FeAsO4 (monoclinic, P21/c): density 4.32 g/cm³ (single crystal, specific gravity).", "Measured on FeAsO4 (P21/c): formation enthalpy -899 kJ/mol, or -1.553 eV/atom (298.15 K, calorimetry).", "Measured on FeAsO4 (P21/c): formation enthalpy -899 kJ/mol (298.15 K, calorimetry).", "Measured on FeAsO4 (P21/c): volume 12.36 Å³/atom (diffraction)."], "notes_on_the_results": {"notes": ["Through its 4 O, Fe shares corners with 4 As. Through its 4 O, As shares corners with 4 Fe.", "The crystal lies 71 meV per atom above another structure of this formula, one from our own calculations in space group Pbcn. That structure has a formation energy of −1.542 eV per atom and 9.9 Å³ per atom, and is listed with 24 atoms in its primitive cell. On its own mesh of k-points, that structure's gap is 2.5 eV in r²SCAN+U (a full calculation may find another magnetic order, and a gap that differs by about 1 eV).", "Another structure of this formula, a measured one (COD 1544550) in space group P2_1/c, lies 68 meV per atom below the crystal.", "Occupations of the d shells' natural orbitals, out of 1 for each spin, with U = 2.5 eV on Fe: Fe, majority 0.99 × 5 and minority 0.21, 0.18, 0.15, 0.14, 0.13."]}, "run_times": {"relaxation_and_ground_state": ["The learned potential PET-OMat, first guess at the structure, which DFT may not use (18 atoms): 13 s on 4 vCPUs (AMD EPYC).", "r²SCAN+U single point, 7 runs (spin-polarised): from 16 s (18 atoms, 32 k-points, light settings) to 45 s (18 atoms, 147 k-points) on 4 vCPUs, summing to 2.9 min.", "r²SCAN+U single point, 3 runs (36 atoms, spin-polarised): from 8 s (16 k-points, light settings) to 15 s (98 k-points) on 16 vCPUs, summing to 38 s.", "r²SCAN+U relaxation (18 atoms, 32 k-points, spin-polarised, 5 steps): 11 s on 16 vCPUs (AMD EPYC).", "r²SCAN+U single point (18 atoms, 32 k-points, light settings): 18 s on 4 vCPUs (Intel Xeon).", "r²SCAN+U single point with band energies, 2 runs (36 atoms, 98 k-points, spin-polarised): 32 s (bands at 13 k-points) and 43 s (bands at 25 k-points) on 16 vCPUs.", "Together these used 47 vCPU-minutes."]}}